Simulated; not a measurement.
{"formula": "LaRu2Si2", "space_group": "I4/mmm", "property": "Raman spectrum", "method": {"name": "harmonic modes at Γ, from force constants by perturbation theory in r²SCAN", "program": "The DFT code, with our own scripts for the modes and their symmetries", "known_error": "In our tests on 8 metals, half of 23 measured Raman lines were met within 2.1%, but three were 13 to 15% off."}, "notes": ["Only a few kinds of bond are examined in naming a mode's motion, so it may also stretch others.", "The lines' areas aren't calculated.", "The k-points can move a metal's low modes far: in our tests a denser mesh raised one by half in one metal, and made a large imaginary one real in another."], "caution": "Some of these results are doubtful; see the notes after them.", "values": {"lines_allowed_by_symmetry": 4, "strongest_line_cm-1": null, "strongest_line_percent_of_area": null, "strongest_line_efficiency_1e-9_per_cm_per_sr": null, "total_efficiency_1e-9_per_cm_per_sr": null, "lines": [{"frequency_cm-1": 176, "symmetry": "B1g", "kinetic_energy_and_motion": "Ru 100%"}, {"frequency_cm-1": 205, "symmetry": "Eg", "kinetic_energy_and_motion": "Ru 82%, Si 18%"}, {"frequency_cm-1": 332, "symmetry": "A1g", "kinetic_energy_and_motion": "Si 100%"}, {"frequency_cm-1": 395, "symmetry": "Eg", "kinetic_energy_and_motion": "Si 82%, Ru 18%; stretches Ru–Si"}], "optical_modes_by_where_symmetry_allows_them": {"Raman": "A1g + B1g + 2Eg", "infrared": "2A2u + 2Eu"}}, "structure": {"cell": {"a": 4.228, "c": 10}, "sites": [["La", "2a", 0, 0, 0], ["Ru", "4d", 0, 0.5, 0.25], ["Si", "4e", 0, 0, 0.3583]], "relaxed_in": "r²SCAN", "starting_structure": "a calculated one from the Materials Project"}, "ground_state": {"method": "r²SCAN", "program": "dft", "energy_above_hull_meV_per_atom": 0, "magnetic_order": "none"}, "notes_on_the_results": {"notes": ["In r²SCAN the crystal has no gap, so any laser would be in resonance.", "A separate calculation of its harmonic spectrum, by frozen waves, found no imaginary mode at its own wavevectors."]}, "run_times": {"this_property": ["r²SCAN DFPT Γ-point phonons with their ground state (5 atoms, 972 k-points): 96 s on 16 vCPUs (AMD EPYC)."]}}